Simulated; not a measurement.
{"formula": "CoSeO3·2H2O", "space_group": "P2_1/c", "property": "a calculation that gave no result", "of": {"calculation": "Bader's analysis"}, "method": {"name": "Bader's analysis, for the crystal as relaxed in r²SCAN+U (U = 2.3 eV on Co)", "program": "dft"}, "notes": ["The remaining notes are on the crystal's structure and ground state.", "In our tests on oxides, the gap in r²SCAN with a U missed measured ones by 0.5 eV on average, and was about as often too wide as too narrow.", "r²SCAN+U can choose the wrong magnetic order, or give one to a crystal that really has none."], "structure": {"cell": {"a": 6.511, "b": 8.72, "c": 9.29, "beta": 125.73}, "sites": [["Co", "4e", 0.1729, 0.1357, 0.0219], ["H", "4e", 0.0917, 0.1285, 0.6476], ["H", "4e", 0.3081, 0.0692, 0.629], ["H", "4e", 0.3057, 0.5173, 0.8009], ["H", "4e", 0.4344, 0.1462, 0.3775], ["Se", "4e", 0.2296, 0.656, 0.3372], ["O", "4e", 0.0841, 0.6694, 0.7649], ["O", "4e", 0.1412, 0.5963, 0.4706], ["O", "4e", 0.1662, 0.1396, 0.582], ["O", "4e", 0.4098, 0.0618, 0.2967], ["O", "4e", 0.4654, 0.2046, 0.0041]], "relaxed_in": "r²SCAN+U (U = 2.3 eV on Co)", "starting_structure": "a measured one from the Crystallography Open Database"}, "ground_state": {"method": "r²SCAN+U", "program": "dft", "energy_above_hull_meV_per_atom": 0, "magnetic_order": "antiferromagnetic"}, "notes_on_the_results": {"notes": ["The DFT code has no result, since this run didn't finish."]}, "run_times": {"this_calculation": ["r²SCAN+U single point with Bader charges, stopped by an error, 2 runs (88 atoms, 48 k-points, spin-polarised): 16 to 18 min each on 16 vCPUs (AMD EPYC).", "r²SCAN+U single point with Bader charges, stopped by an error (88 atoms, 48 k-points, spin-polarised): 18 min on 32 vCPUs (Intel Xeon).", "Together these used 19 vCPU-hours."]}}